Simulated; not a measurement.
{"property": "capture of carriers at a defect's level", "host": "4H-SiC", "formula": "SiC", "space_group": "P6_3mc", "defect": "Pt on a site of Si", "symbol": "Pt_Si", "level": "(-1/-2)", "lies_on": "the hexagonal site of Si", "series": ["Capture at the levels of Pt_Si in 4H-SiC", "Capture at the (-1/-2) level of Pt_Si in 4H-SiC, alone and with a neighbouring defect", "Capture at the (-1/-2) level of defects on a site of Si in 4H-SiC", "Capture at the (-1/-2) level of Pt on a group-IV site, in several hosts"], "method": "Every value is calculated by DFT, and not measured, in our plane-wave PAW DFT code. Each is under its method's name: the screened hybrid HSE06; DD-r²SCAN, which is r²SCAN with a share of 1/ε∞ = 0.151 of unscreened exact exchange; the middle-range hybrid HISS; or plain r²SCAN, whose gap is too narrow. The cell has 160 sites, on r²SCAN's lattice, with a shifted 2×2×2 k-mesh and smooth cutoffs centred on 390 eV (HSE06 and HISS) and 570 eV (DD-r²SCAN and r²SCAN). Each charge's start came from a search of many sites, shapes and spins in r²SCAN and HSE06. HSE06 relaxed those starts. To find two states that a downhill path joins, one charge's structure is then given the other charge and relaxed. Each method relaxed both states at those spins, and followed each along the line through the minima, with closed shells kept unpolarised. Lower electronic states were searched for at both minima's structures, and not at the other points. The points take a looser SCF tolerance than the default, which moved a test's energy by under 0.2 meV. Where the carrier leaves its orbital on the defect, the difference of the two curves is extended as a straight line. Levels have Kumagai and Oba's correction (Phys. Rev. B 89, 195205), and count from that method's own band edges. The ions beyond the cell are added, as a second vibration that a point charge displaces, to the relaxation energies, Huang–Rhys factors, light, barriers and cross-sections. Cross-sections follow Alkauskas, Yan and Van de Walle (Phys. Rev. B 90, 075202), on each method's anharmonic curves. All take HSE06's electron–phonon coupling with the bands within 26 meV of the edge, uncorrected for the cell's charge, and a point charge's Sommerfeld factor at HSE06's harmonic mean mass. That analysis is by our own code. There is no spin–orbit coupling, dispersion term, vibrational entropy or narrowing of the gap by vibrations.", "lab_check": {"result": "This kind missed most of the marks that were set before it was compared with measurements. Only its levels passed. The figures are HSE06's, mostly for Si, Ge and GaN, and no gate oxide or silicon nitride was checked.", "levels": "Passed in HSE06 and DD-r²SCAN, and missed in the other two. 55 of 57 were found, and missed by 0.13 eV on average (10% of the gap), and by up to 0.67. DD-r²SCAN's missed by 0.13, HISS's by 0.18 and r²SCAN's by 0.28. Differences within a host missed by 0.14 eV, which is 90% of their mean size, though those over 0.2 eV had the right sign in 93% of pairs. The only three in oxides (Ga₂O₃ and ZnO) were all about 0.4 eV too shallow (34 to 71% of their depth). HSE06's gaps of GaN and AlN are 8% too narrow, and the other hybrids' 5 to 16% too wide. Oxides' gaps may be further off.", "relaxation_energies": "Missed. 20 were too large by 0.17 eV on average (53% of the measured mean), as an offset and not a factor, and the other hybrids' were larger still. In GaN about 0.07 eV of that comes from how the measured ones are defined. Changes within a host were good to 28%, and those over 0.1 eV had the right sign in 96% of pairs. Ten phonon energies were 37% too low, largely as they leave out the ions beyond the cell.", "light": "Missed. All 16 energies were too low, by 0.45 eV on average (17%; DD-r²SCAN's missed by 12% and HISS's by 11%) and by up to 1.3 in ZnO, though changes over 0.2 eV within a host all had the right sign. Ten widths in GaN were within 11% on average, but their order was unreliable.", "cross_sections": "Missed badly. 30 of 44 got a value. The 16 that release under three times their relaxation energy were off by a median factor of 10, and by up to 10⁵. The other 14 were off by a median factor of about 6,000, and by up to 10¹⁰ or more, nearly all too low, as were all 7 at attractive centres.", "barriers": "Missed. The cross-sections' own had a value for only 11, which missed by 0.02 eV on average, or as much as their size. Of the 16 classical barriers on the curves, 8 were under 0.1 eV, and the rest were 0.12 to 2.3 eV. So a high barrier or a small cross-section here doesn't show that the real capture is slow."}, "known_error": "A random sample, of 69 levels of 25 defects, was repeated in HSE06 in a cell about twice as large, at one k-point. In gaps over 2 eV the levels moved by 0.3% of the gap on average, the relaxation energies by 1.5% of their mean and the barriers by 5% of theirs. In narrower gaps those were 1.3%, 7% and 27%, the last mostly in a few cases. Cross-sections typically moved under twofold, but at worst by over 10⁵ (in Ge). By the later, fuller set of those repeats, about one in nine distances between the minima, and one in seven Huang–Rhys factors, moved by 10% or more. Searching 26 crossings in all coordinates changed their barriers by about 20% of their mean, and lowered 5 by over 0.1 eV. In a small cell, VASP's HSE06 repeated 172 sums of the two relaxation energies to 0.3% of their mean in the wider gaps, and to 0.5% in the narrower. In one more it ended in another electronic state, and was 55% higher. A barrier that rests on an extended curve is rough. Searching 47 defects again, with three times the random moves, found a state that was over 0.1 eV lower at 5 of their 154 stable charges (3%), all in oxides.", "definitions": "Q is the mass-weighted distance along the straight line from the higher charge's minimum (x = 0) to the lower's (x = 1). A charge's relaxation energy is its energy at the other's structure above its own minimum. Its phonon energy is from the cell's curvature along Q about that minimum, and its Huang–Rhys factor counts the phonons in its relaxation. A barrier on the curves is the least classical energy at which the two states meet, with the carrier at its band's edge. Tunnelling or a crossing off the line can make a real activation energy far lower, and a repulsive centre's field adds to it. Marcus's is (released − λ)²/4λ, for the mean relaxation energy λ, where the two are within twofold. A capture is inverted if it releases more than the final charge's relaxation energy. Light's energies are vertical ones, between the level and that band's edge. They're given where they lie in the gap and both charges keep the carrier on the defect, and don't show that it glows. A width is at half height, for a Gaussian. It takes one vibration along the line for all those in the cell, and so is narrower than they would give wherever soft and stiff ones both take part. A cross-section is for direct capture by many phonons alone, into one final structure, and is the coefficient over √(3kT/m), with the density-of-states mass. It leaves out capture through excited or hydrogen-like states, other vibrations, Auger capture and light, so a real one can be far larger. The carrier is taken to be in its band, though many oxides trap holes by themselves. A host's atom between the sites, with an empty site beside it, has sometimes just swung aside by about 1 Å, with its bonds whole. A small v is a vacancy.", "band_gap_eV": {"HSE06": 3.14, "DD-r²SCAN": 3.5, "HISS": 3.68, "r²SCAN": 2.61}, "level_above_valence_band_eV": {"HSE06": 2.66, "DD-r²SCAN": 2.84, "HISS": 3.0, "r²SCAN": 2.32}, "distance_between_the_minima_u½Å": {"HSE06": 0.77, "DD-r²SCAN": 0.78, "HISS": 0.75, "r²SCAN": 0.73}, "longest_move_of_an_atom_Å": {"HSE06": 0.08, "DD-r²SCAN": 0.07, "HISS": 0.08, "r²SCAN": 0.07}, "part_of_each_relaxation_energy_from_ions_beyond_the_cell_eV": 0.09, "states": [{"charge": -1, "net_spin_μB": 3, "structure_in_HSE06": "One Pt lies on a 4-fold site of Si, with 4 C at 2.07 to 2.09 Å.", "relaxation_energy_eV": {"HSE06": 0.26, "DD-r²SCAN": 0.26, "HISS": 0.28, "r²SCAN": 0.24}, "phonon_energy_meV": {"HSE06": 49, "DD-r²SCAN": 49, "HISS": 53, "r²SCAN": 48}, "Huang_Rhys_factor": {"HSE06": 4.2, "DD-r²SCAN": 4.3, "HISS": 4.4, "r²SCAN": 3.9}}, {"charge": -2, "net_spin_μB": 2, "structure_in_HSE06": "One Pt lies on a 4-fold site of Si, with 4 C at 2.09 to 2.13 Å.", "relaxation_energy_eV": {"HSE06": 0.26, "DD-r²SCAN": 0.26, "HISS": 0.28, "r²SCAN": 0.24}, "phonon_energy_meV": {"HSE06": 49, "DD-r²SCAN": 49, "HISS": 54, "r²SCAN": 48}, "Huang_Rhys_factor": {"HSE06": 4.2, "DD-r²SCAN": 4.2, "HISS": 4.4, "r²SCAN": 3.8}}], "electron_capture": {"reaction": "Pt_Si(-1) + e⁻ → Pt_Si(-2)", "centre": "repulsive", "energy_released_eV": {"HSE06": 0.48, "DD-r²SCAN": 0.66, "HISS": 0.68, "r²SCAN": 0.29}, "barrier_rests_on_an_extended_curve_in": "HSE06 and HISS", "barrier_on_the_curves_eV": {"HSE06": 0.05, "r²SCAN": 0.0}, "Marcus's_barrier_eV": {"HSE06": 0.05, "DD-r²SCAN": 0.15, "HISS": 0.14, "r²SCAN": 0.0}, "emitted_light_eV": {"HSE06": 0.23, "DD-r²SCAN": 0.4, "HISS": 0.4, "r²SCAN": 0.06}, "absorbed_light_that_frees_the_carrier_eV": {"HSE06": 0.74, "DD-r²SCAN": 0.92, "HISS": 0.97, "r²SCAN": 0.53}, "direct_multiphonon_cross_section_at_300_K_cm²": {"HSE06": 3e-17, "DD-r²SCAN": 6.8e-18, "HISS": 7.5e-18, "r²SCAN": 6e-17}, "its_range_among_the_hybrids_in_decades": 0.6, "in_HSE06": {"coupling_eV_per_u½Å": 0.058, "coupling_taken_at": "Pt_Si(-2)", "Sommerfeld_factor_at_300_K": 0.014, "coefficient_at_300_K_cm³_per_s": 5.9e-10, "cross_section_cm²": {"150 K": 7.5e-18, "450 K": 5.9e-17}, "its_activation_energy_near_300_K_eV": 0.05}}, "hole_capture": {"reaction": "Pt_Si(-2) + h⁺ → Pt_Si(-1)", "centre": "attractive", "energy_released_eV": {"HSE06": 2.66, "DD-r²SCAN": 2.84, "HISS": 3.0, "r²SCAN": 2.32}, "barrier_on_the_curves_eV": {"HSE06": "over 2.5", "DD-r²SCAN": "over 2.5", "HISS": "over 2.5", "r²SCAN": "over 2.5"}, "Marcus's_barrier_eV": {"HSE06": "over 2.5", "DD-r²SCAN": "over 2.5", "HISS": "over 2.5", "r²SCAN": "over 2.5"}, "emitted_light_eV": {"HSE06": 2.4, "DD-r²SCAN": 2.58, "HISS": 2.72, "r²SCAN": 2.08}, "its_width_at_0_K_eV": {"HSE06": 0.32, "DD-r²SCAN": 0.33, "HISS": 0.34, "r²SCAN": 0.32}, "absorbed_light_that_frees_the_carrier_eV": {"HSE06": 2.91, "DD-r²SCAN": 3.11, "HISS": 3.28, "r²SCAN": 2.55}, "doubts_on_the_cross_section": "In HSE06 the capture releases over three times its relaxation energy, where one vibration gives far too little, and other routes usually take over. The coupling along the line is very weak, as it is where symmetry forbids it, so other vibrations, or a band just past the edge, may carry the capture. An attractive centre often captures much faster through its hydrogen-like states.", "direct_multiphonon_cross_section_at_300_K_cm²": {"HSE06": "under 1e-24", "DD-r²SCAN": "under 1e-24", "HISS": "under 1e-24", "r²SCAN": "under 1e-24"}, "in_HSE06": {"coupling_eV_per_u½Å": 0.0011, "coupling_taken_at": "Pt_Si(-1)", "Sommerfeld_factor_at_300_K": 27.0}}, "agreement_between_methods": {"the_level_lies": {"in the gap's upper half": "HSE06, DD-r²SCAN, HISS and r²SCAN"}, "the_lower_barrier_on_the_curves_is": {"the electron's": "HSE06, DD-r²SCAN, HISS and r²SCAN"}, "the_electron's_capture_is": {"inverted": "HSE06, DD-r²SCAN, HISS and r²SCAN"}, "the_hole's_capture_is": {"inverted": "HSE06, DD-r²SCAN, HISS and r²SCAN"}, "range_of_λ_among_the_hybrids_as_percent_of_its_mean": 10}, "atoms_in_HSE06": {"orbital_that_takes_the_carrier": "By Löwdin's projections at x = 0.5 and one k-point, which can make like atoms differ, it has 32% on Pt1 (mostly d) and 26% on C4 (mostly p), and 5% on the half of the atoms that is furthest from the defect.", "bonds_and_near_distances_that_change_most_Å_from_-1_to_-2": ["C4–Pt1 2.090 → 2.129", "C4–Si5 1.841 → 1.805", "C4–Si4 1.841 → 1.806", "Si3–C4 1.841 → 1.806", "Si1–C3 1.844 → 1.812", "Si2–C1 1.844 → 1.813"], "columns": "atom | place at x = 0, in Å from the defect's middle | move to x = 1, in Å | moments at x = 0 and 1, in μB | Bader charges likewise", "nearest_atoms": ["Pt1 | 0.00 0.00 0.00 | 0.00 0.00 0.04 | 1.09 0.78 | 0.22 0.08", "C1 | 0.00 1.96 -0.69 | 0.00 0.00 -0.03 | 0.21 0.15 | -2.39 -2.46", "C2 | 1.70 -0.97 -0.68 | 0.00 0.00 -0.02 | 0.21 0.16 | -2.39 -2.45", "C3 | -1.70 -0.98 -0.68 | 0.00 0.00 -0.03 | 0.21 0.15 | -2.39 -2.46", "C4 | 0.00 0.00 2.09 | 0.00 0.00 0.08 | 0.20 0.03 | -2.39 -2.60", "Si1 | -1.55 -0.89 -2.52 | 0.01 0.01 0.01 | 0.05 0.02 | 2.87 2.88", "Si2 | 0.00 1.79 -2.52 | 0.00 -0.01 0.01 | 0.05 0.02 | 2.87 2.88", "Si3 | -1.54 -0.89 2.55 | 0.02 0.01 0.01 | 0.04 0.02 | 2.87 2.87", "Si4 | 0.00 1.78 2.55 | 0.00 -0.02 0.01 | 0.04 0.02 | 2.87 2.87", "Si5 | 1.54 -0.89 2.55 | -0.02 0.01 0.01 | 0.04 0.02 | 2.87 2.88"]}, "curves_in_HSE06": {"columns": "x | Q in u½Å | the cell's energy in eV above its own minimum, of Pt_Si(-1) | of Pt_Si(-2). Brackets mark a point that the curve leaves out, as one charge's electrons are changing their state there or before it, and a dash one that wasn't obtained.", "points": ["-4.02 | -3.10 | 2.590 | –", "-2.92 | -2.26 | 1.394 | –", "-1.90 | -1.47 | 0.596 | –", "-0.91 | -0.70 | 0.138 | (0.548)", "0.00 | 0.00 | 0.000 | 0.168", "0.25 | 0.19 | 0.011 | 0.095", "0.50 | 0.39 | 0.042 | 0.042", "0.75 | 0.58 | 0.095 | 0.011", "1.00 | 0.77 | 0.170 | 0.000", "1.91 | 1.47 | 0.621 | 0.142", "2.86 | 2.21 | 1.400 | 0.604", "3.82 | 2.95 | 2.505 | 1.402", "4.83 | 3.73 | 3.998 | 2.601"]}, "host_crystal": {"primitive_cell_Å": ["3.0779 0.0000 0.0000", "-1.5390 2.6655 0.0000", "0.0000 0.0000 10.0772"], "supercell_matrix": [[0, 4, 0], [2, -1, -1], [-5, -2, 0]], "nearest_image_Å": 12.3, "means_over_directions_in_r²SCAN": {"optical_permittivity": 6.64, "static_permittivity": 10.0, "mean_longitudinal_optical_phonon_meV": 121}, "masses_of_one_band_and_valley_in_HSE06": {"electron": {"density_of_states": 0.35, "harmonic_mean": 0.34}, "hole": {"density_of_states": 1.6, "harmonic_mean": 0.68}}}, "run_times": ["HSE06 relaxation and search for lower electronic states in our DFT code, 3 runs (160 atoms): 22 to 42 s each on one H200.", "HSE06 in our DFT code: both charges' relaxations, the points of both curves, and the searches for lower electronic states (160 atoms): 195 s on one H200.", "HSE06 relaxation of the perfect supercell, and band edges in the primitive cell, in our DFT code (160 atoms): 12 s on one H200.", "HSE06 electron–phonon couplings with the band edges in our DFT code (160 atoms): 123 s on one H200.", "DD-r²SCAN in our DFT code: both charges' relaxations, the points of both curves, and the searches for lower electronic states (160 atoms): 355 s on one H200.", "DD-r²SCAN relaxation of the perfect supercell, and band edges in the primitive cell, in our DFT code (160 atoms): 17 s on one H200.", "HISS in our DFT code: both charges' relaxations, the points of both curves, and the searches for lower electronic states (160 atoms): 319 s on one H200.", "HISS relaxation of the perfect supercell, and band edges in the primitive cell, in our DFT code (160 atoms): 33 s on one H200.", "r²SCAN in our DFT code: both charges' relaxations, the points of both curves, and the searches for lower electronic states (160 atoms): 1,408 s on 32 vCPUs (AMD EPYC).", "r²SCAN relaxation of the perfect supercell, and band edges in the primitive cell, in our DFT code (160 atoms): 28 s on 32 vCPUs (AMD EPYC)."]}